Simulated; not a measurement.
{"formula": "La2ICl5", "space_group": "Pm", "property": "refractive index and optical absorption", "method": {"name": "r²SCAN+rVV10 by independent particles, moved to HSE06's gap, without excitons, local fields, phonons or spin–orbit coupling", "program": "dft", "known_error": "In our tests on 54 crystals with direct gaps over 1.2 eV, it missed the refractive index measured below the gap by 3% on average, while Abbe numbers were about a quarter too high, and absorption near the edge was often only half the measured."}, "notes": ["If p, d or f levels of I form a band edge, spin–orbit coupling mixes them, which can brighten a weak or forbidden transition, though not one that parity forbids. r²SCAN+rVV10 misplaces the f levels of La, so the transitions from or to them are unreliable.", "The onsets rest on HSE06's gap, which is too narrow in such halides, and leave out excitons, which lower a real edge and so take back part of that error. In our tests on five, that gap lay from 1.5 eV under the measured edge of absorption to 0.3 above it.", "The remaining notes are on the crystal's structure and ground state.", "The gap of a halide in r²SCAN+rVV10 is typically 25 to 35% too narrow, by our tests.", "With spin–orbit coupling a gap in r²SCAN+rVV10 is usually too narrow, so it needn't be nearer the real one than the gap without."], "caution": "Some of these results are doubtful; see the notes after them.", "values": {"refractive_index_at_long_wavelengths": 1.97, "electronic_permittivity": 3.89, "refractive_index_at_589_nm": 2.02, "refractive_index_at_589_nm_by_polarisation": {"at 4° from a": 1.99, "nearly perpendicular to the ab plane": 2.03, "along b": 2.04}, "birefringence_at_long_wavelengths": 0.05, "birefringence_at_589_nm": 0.056, "abbe_number": 29, "onset_of_direct_absorption_at_1_per_μm_eV": 4.78, "onset_above_band_gap_eV": 0.09, "onset_of_direct_absorption_at_10_per_μm_eV": 4.87, "direct_absorption_at_589_nm_per_μm": 0, "efficiency_of_an_ideal_solar_cell_0.5_μm_thick_by_direct_absorption_percent": 0.0}, "structure": {"cell": {"a": 7.354, "b": 4.413, "c": 7.723, "beta": 116.12}, "sites": [["La", "1a", 0, 0, 0], ["La", "1b", 0.3407, 0.5, 0.6647], ["I", "1a", 0.4329, 0, 0.3982], ["Cl", "1a", 0.0663, 0, 0.6325], ["Cl", "1a", 0.5746, 0, 0.9329], ["Cl", "1b", 0.267, 0.5, 0.0019], ["Cl", "1b", 0.7766, 0.5, 0.7496], ["Cl", "1b", 0.9806, 0.5, 0.2518]], "relaxed_in": "r²SCAN+rVV10", "starting_structure": "a calculated one, made by putting other elements into a structure from the Materials Project or the Crystallography Open Database and relaxing it with the learned potential PET-OMat"}, "ground_state": {"method": "r²SCAN+rVV10", "program": "dft", "energy_above_hull_meV_per_atom": 21, "magnetic_order": "none"}, "notes_on_the_results": {"notes": ["Every transition is moved up by 1.05 eV, which makes the least direct gap 4.69 eV, as in HSE06. That is also its band gap.", "The transition across r²SCAN+rVV10's least direct gap, at Γ, is weak: its Kane energy 2|p|²/m is 0.03 eV, as a mean over polarisations. The first transition at that point whose mean Kane energy is 1 eV or more lies 2.27 eV higher.", "The polarisations' onsets lie close together: their spread, from where one reaches 1 per μm to where all do, is 0.08 eV.", "Up to 12 eV, the mean ε₂, smoothed by 0.1 eV, has peaks of 2.2 at 5.1 eV and 6.5 at 8.0 eV.", "Spin–orbit coupling, which is left out, narrows the least direct gap by 0.24 eV, and may move the onsets by as much."]}, "run_times": {"this_property": ["HSE06 single point with band energies (8 atoms, 30 k-points, bands at 6 k-points): 15 s on 16 vCPUs (Intel Xeon).", "r²SCAN+rVV10 single point with independent-particle optics (8 atoms, 80 k-points, 102 bands, k·p interpolation between the k-points): 67 s on 4 vCPUs (Intel Xeon).", "r²SCAN+rVV10 single point with independent-particle optics (8 atoms, 80 k-points, 1 k-point for the optics, 45 empty bands): 44 s on 4 vCPUs (Intel Xeon).", "Together these used 11 vCPU-minutes."]}}